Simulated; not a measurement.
{"fragment": "SiHI2", "formula": "SiHI2", "covered_by": "CH2CHCH2*, 2 in the cell, or 1.7 a nm²", "face": "NiSi(111)", "about": "Part of a network of reactions for the thermal atomic layer deposition of NiSi on itself. The slab was cut from the crystal at rev-vdW-DF2's lattice (a = 5.156, b = 3.364, c = 5.600 Å), and is 8.2 Å thick, with its lowest 57% of atoms held and Ni and Si outermost. In rev-vdW-DF2 it had the lowest surface energy, by only 1 to 3%, of 39 endings of 9 low-index faces that aren't polar, each in its smallest cell, at chemical potentials midway between those of the film's equilibria with its two neighbouring solids. In rev-vdW-DF2's tests of this slab with Cl, CO and an adatom, a finer k-mesh than the energies' moved an energy of adsorption by up to 0.01 eV (0.8%), a wider cell (where the site was the same) by 0.009 eV (0.7%), and more held layers by 0.03 eV (2.3%), where the percentages are of those energies' mean size.", "method": "Plane-wave PAW DFT in our DFT code. rev-vdW-DF2 made the structures and vibrations, from starts that learned potentials proposed, and r²SCAN+rVV10, optB88-vdW and RPBE are single points on those structures. optB88-vdW is close kin to rev-vdW-DF2, so their agreement shows little. RPBE has no dispersion, so it binds large fragments too weakly, to the slab and to each other. A star marks what is adsorbed. Energies are electronic, with no zero-point energy unless they say so. PET-MAD ran with D3 dispersion. The slab is Ni42Si48, with its lowest 51 atoms held, in a cell of 1.16 nm² by 25 Å, with a dipole correction. Its k-mesh is 2×2 shifted for structures and 3×3 shifted for energies, which are extrapolated from a Gaussian smearing of 0.2 eV. Each energy had a search for lower electronic states. rev-vdW-DF2's also tested for a magnet, and the other methods have spin only where it found one. In a bond or a structure the slab's atoms are marked (s) and the layer's (l), and z is from the slab's highest atom under the layer alone. Atoms count as bonded within 1.22 times the sum of their covalent radii plus 0.1 Å, and hollows of different stacking aren't told apart. Wavenumbers are with the slab held still, so by the reduced mass the stretch of a bond to one of its atoms is too low, by up to about half where that atom is much the lighter. The layer is held still too, so the stretch of a heavy atom's bond to one of its light atoms can be several times too low. The layer's copies are spectators, and whatever the equation names is added to them. Every structure has that same count, which stay whole on the slab but are arranged anew, and its energy is taken against the layer alone, as its own search arranged it, which needn't be the lowest way. What is added can squeeze the spectators into the rest of a small cell, which can cost more than on a wide face at this coverage. Only a metal atom that is added, bare or in a complex, may bond to spectators, and not if one of its ligands is their like. Any other bond to one counts as another species, and so as another step. Whether such a layer would form, or last at a process's temperature, isn't tested here.", "the_layer_alone_in_rev-vdW-DF2": {"copies_by_their_bonds": {"C to 1 Si (×3)": 2}}, "known_errors": ["Against 9 binding energies of H, O and small molecules on Ru, Rh and Ir, derived from measurements, the mean absolute error was 0.33 eV (29% of the mean size) in rev-vdW-DF2, 0.49 (43%) in r²SCAN+rVV10, 0.33 (29%) in optB88-vdW and 0.29 (25%) in RPBE. In rev-vdW-DF2, all of them were too strong. RPBE's error is mostly that of NH₃ and two alkanes, which it binds too weakly or not at all. In rev-vdW-DF2, 7 differences between them of over 0.2 eV (0.61 on average) were 25% off, and 100% had the right sign. So rev-vdW-DF2 missed our pass mark (0.2 eV and 25%, with differences under 50% off and 85% right in sign). Trends between faces are barely tested. No measured case had a halogen, a precursor or a large ligand, or was on Mo or a compound.", "That check is of clean faces. Among spectators only two values were checked, water's binding among O on Ru and CO's barrier to burning among O on Rh (with 0.44 of a layer, against the measured 0.5), and the mean absolute error was 0.18 eV (20% of the mean size) in rev-vdW-DF2, 0.33 (37%) in r²SCAN+rVV10, 0.18 (21%) in optB88-vdW and 0.27 (30%) in RPBE. These are too few for a pass.", "A lower arrangement may exist. A fragment that is no step's reactant has seldom had such a start.", "Of 161 random states and tops on covered faces, a search twice as long from another seed found one lower by over 0.1 eV for 29 (18%), by 1.12 eV at most, and only a higher one for 25. It found one for 1 of the 2 that had none.", "In 14 random cases with no spin in the narrower cells, VASP's r²SCAN+rVV10 gave the saddles' heights over their two ends within 0.008 eV of this program's on average (1.0% of their mean size), and 0.04 eV at worst."], "search": "The learned potential PET-MAD relaxed 62 starts, and then 32 changes to the lowest. Some were set aside, as it broke up (8 starts). Another learned potential relaxed the lowest again. DFT relaxed 5 of the proposed structures.", "reaction": "2 HI(g) + SiH4(g) → SiHI2* + 2.5 H2(g)", "its_energy_eV": {"covered": {"rev-vdW-DF2": -2.74, "r²SCAN+rVV10": -2.86, "optB88-vdW": -2.78, "RPBE": -1.52, "range": "1.34 eV, 54% of their mean size (0.12 eV without RPBE)", "signs": "agree"}, "clean": {"rev-vdW-DF2": -2.79, "r²SCAN+rVV10": -2.93, "optB88-vdW": -2.8, "RPBE": -1.67}}, "rise_from_the_clean_face_eV": {"rev-vdW-DF2": 0.05, "r²SCAN+rVV10": 0.07, "optB88-vdW": 0.02, "RPBE": 0.15, "range": "0.13 eV, of values near zero (0.05 eV without RPBE)", "signs": "too near zero to tell"}, "in_rev-vdW-DF2": {"bonded": "Si to 1 Ni and 1 Si; I to 1 Si", "bonded_on_the_clean_face": "Si to 1 Ni; I to 1 Si", "bonds_to_the_slab_Å": {"Si2–Ni(s)": [2.24], "Si2–Si(s)": [2.92], "I4–Si(s)": [3.13]}, "own_bonds_Å": {"I1–Si2": 2.53, "Si2–H3": 1.5, "Si2–I4": 2.62}, "bader_charge_e": -0.14, "bader_charges_e": {"I1": -0.48, "Si2": 1.38, "H3": -0.63, "I4": -0.41}, "work_function_eV": {"the_layer_alone": 4.2, "with_it": 4.62}, "wavenumbers_cm-1": "17 28 36 58 67 84 221 263 334 636 697 2073", "to_the_nearest_spectators_Å": ["Si2–H(l) 2.90", "I1–H(l) 2.91"], "structure_Å": "I1 0.00 0.00 3.48; Si2 -1.70 -1.19 2.03; H3 -2.00 -2.37 2.91; I4 -3.81 0.25 2.59; Ni(s) -1.29 -1.44 -0.16; Si(s) -1.72 0.78 -0.11; Si(s) -5.00 -0.33 -0.25; H(l) 0.49 -3.08 2.30; H(l) 2.21 0.87 1.80"}, "doubts": ["Some of these results are doubtful; see the notes after them."], "notes_on_the_results": {"doubts": ["In rev-vdW-DF2 1 of 5 starts of SiHI2* didn't stay as they were. The lowest of those became SiHI* + I*, 0.19 eV below the given state, which may be short-lived.", "In rev-vdW-DF2 1 of 5 starts of SiHI2* on the clean face didn't stay as they were. The lowest of those became SiI2* + H*, 0.13 eV below the given state, which may be short-lived."]}, "run_times": ["a search for a fragment's layers with the learned potential PET-MAD (154 atoms): 4,420 s on 16 vCPUs (AMD EPYC).", "anneals by molecular dynamics, and relaxations with a learned potential, and not DFT (106 atoms): 54 s on one shared H100.", "relaxations with a learned potential, and not DFT, 2 runs (106 to 110 atoms): 1 s each on one shared H100.", "rev-vdW-DF2 relaxation of a slab in our DFT code, 7 runs (106 to 110 atoms): 80 to 305 s each on 16 vCPUs (AMD EPYC, Intel Xeon).", "rev-vdW-DF2 single point on a slab in our DFT code, with a search for lower electronic states, 5 runs (106 to 110 atoms): 37 to 493 s each on 16 vCPUs (AMD EPYC).", "a search for a fragment's poses with the learned potential PET-MAD (94 atoms): 445 s on 16 vCPUs (AMD EPYC).", "a search for a fragment's poses among spectators with the learned potential PET-MAD (110 atoms): 315 s on 16 vCPUs (AMD EPYC).", "r²SCAN+rVV10 single point on a slab in our DFT code, with a search for lower electronic states, 2 runs (106 to 110 atoms): 218 to 323 s each on 16 vCPUs (Intel Xeon).", "optB88-vdW single point on a slab in our DFT code, with a search for lower electronic states, 2 runs (106 to 110 atoms): 78 to 83 s each on 16 vCPUs (AMD EPYC, Intel Xeon).", "RPBE single point on a slab in our DFT code, with a search for lower electronic states, 2 runs (106 to 110 atoms): 63 to 69 s each on 16 vCPUs (AMD EPYC, Intel Xeon).", "rev-vdW-DF2 force constants of an adsorbate by finite differences in our DFT code (110 atoms): 479 s on 16 vCPUs (Intel Xeon)."]}